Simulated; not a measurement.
{"formula": "Ca2Bi2Se5", "space_group": "P-3m1", "property": "large polarons", "method": {"name": "r²SCAN+rVV10, by Fröhlich's model and Feynman's solution of it, from the band masses, the Born charges and the vibrations at Γ, with the response to a field in r²SCAN", "program": "dft", "known_error": "In our tests on six simple semiconductors and halides, the electrons' coupling lay within 20% of the value that follows from measurements in five (listed by Devreese, arXiv:cond-mat/0004497) and was half of it in CuCl (whose measured phonon we took from memory), and holes, edges of d or f bands and compounds of Pb, Bi or Po weren't tested."}, "notes": ["Spin–orbit coupling is left out. Where an edge is made of the levels of Bi or Se, other than s levels, it can change that carrier's mass severalfold, and the other values change with the mass.", "Masses are in electron masses, at the polar phonons' energy from each band edge, and α is the Fröhlich coupling. The model leaves out short-range forces, which can trap a carrier whatever its α.", "The remaining notes are on the crystal's structure and ground state.", "The ground state's two gaps alone don't show whether spin–orbit coupling has inverted the bands.", "Without spin–orbit coupling, the gap in r²SCAN+rVV10 of a compound of Pb, Bi or Po can be far wider than the real one, as it is in PbTe and Bi₂Te₃.", "With spin–orbit coupling a gap in r²SCAN+rVV10 is usually too narrow, unless the bands are inverted, so it needn't be nearer the real one than the gap without."], "caution": "Some of these results are doubtful; see the notes after them.", "structure": {"cell": {"a": 4.163, "c": 16.638}, "sites": [["Ca", "2d", "1/3", "2/3", 0.1027], ["Bi", "2c", 0, 0, 0.3227], ["Se", "1a", 0, 0, 0], ["Se", "2d", "1/3", "2/3", 0.4147], ["Se", "2d", "1/3", "2/3", 0.7955]], "relaxed_in": "r²SCAN+rVV10", "starting_structure": "a calculated one, made by putting other elements into a structure from the Materials Project or the Crystallography Open Database and relaxing it with the learned potential PET-OMat"}, "values": {"electron_frohlich_coupling": 1.0, "electron_polaron_binding_meV": 20, "electron_polaron_mass_m_e": 0.31, "hole_frohlich_coupling": 1.44, "hole_polaron_binding_meV": 29, "hole_polaron_mass_m_e": 0.72, "mean_longitudinal_polar_phonon_meV": 20}, "ground_state": {"method": "r²SCAN+rVV10", "program": "dft", "energy_above_hull_meV_per_atom": 15, "magnetic_order": "none"}, "notes_on_the_results": {"notes": ["ε∞ is 9.14 and ε₀ is 28.3, and 1/ε∞ − 1/ε₀, as a mean over directions, is 0.0716. The longitudinal polar modes that screen most lie between 8 and 32 meV. One mean stands for them only roughly.", "Electrons, at Γ: the conductivity mass is 0.25, and α uses ⟨√m⟩² = 0.28. Summed over the polar modes, α is 1.00, and with a mean phonon of 20 meV the length √(ħ/2mω) is 26.1 Å. The polaron is bound by 20.5 meV, and its mass is 0.31. With the band's anisotropy, the coupling is taken to add to the polaron's mass as α = 1.14 would in a round band. By direction and band, the masses run from about 0.19 to 0.76 or more, so one mass stands for them only roughly.", "Holes, at Γ: the conductivity mass is 0.55, and α uses ⟨√m⟩² = 0.56. Summed over the polar modes, α is 1.44, and with a mean phonon of 20 meV the length √(ħ/2mω) is 18.4 Å. The polaron is bound by 29.4 meV, and its mass is 0.72.", "With so narrow a calculated gap, ε∞ and a light band's mass can be far off, and the polarons' values with them.", "Spin–orbit coupling more than halves the gap in r²SCAN+rVV10, so these values, which leave it out, may be far off."]}, "run_times": {"this_property": ["r²SCAN+rVV10 finite-difference Γ-point phonons with their ground state (9 atoms, 144 k-points): 80 s on 16 vCPUs (Intel Xeon).", "r²SCAN DFPT permittivity and Born charges with their ground state (9 atoms, 144 k-points, further k-points of its own for the field's response): 68 s on 4 vCPUs (Intel Xeon 6975P-C).", "r²SCAN+rVV10 single point with band energies (9 atoms, 36 k-points, bands at 56 k-points): 16 s on 4 vCPUs (AMD EPYC).", "Together these used 27 vCPU-minutes."]}}